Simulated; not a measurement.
{"formula": "Ba(ClO4)2·3H2O", "space_group": "P6_3/m", "property": "Seebeck coefficient against doping and temperature", "of": {"carriers": "electrons"}, "method": {"name": "Boltzmann equation at a constant relaxation time, on r²SCAN's bands with spin–orbit coupling", "program": "The DFT code and BoltzTraP2 26.3.1", "known_error": "In our only tests with gaps over 1 eV in r²SCAN, on three oxides and TiCoSb, whose gaps reach 2.2 eV, it fell short of all 14 measured coefficients, typically by a third. Our checks add no k-points between the lines that a note describes, so a value can occasionally be off by several times what they show, above all where many bands cross near an edge, as in a supercell."}, "notes": ["Each mass is that of one parabolic band with as many electrons and the same conductivity or Seebeck coefficient.", "The values without an axis are for grains of all orientations side by side.", "While one sign of carrier conducts, the coefficient depends on how the relaxation time changes with energy, and not on its length. The second set of values has scattering in proportion to the density of states, which in doped crystals missed measurements by more, nearly always falling short, and sometimes had the wrong sign.", "The highest power factor is sought among the dopings of 10¹⁷ to 10²¹ per cm³ that give the coefficient the carriers' own sign, and leave the Fermi level within 0.5 eV of the gap.", "Doping only moves the Fermi level in the static crystal's bands, which is crude at 10²¹ per cm³. Phonon drag and polarons are left out, and whether the crystal can be so doped or so heated isn't calculated.", "The remaining notes are on the crystal's structure and ground state.", "The gap in r²SCAN is typically 20 to 30% too narrow, by our tests."], "caution": "Some of these results are doubtful; see the notes after them.", "values": {"net_doping_per_cm3": [1e+18, 1e+19, 1e+20, 1e+21], "seebeck_coefficient_microvolt_per_K": {"300 K": [-416, -224, -75, null], "600 K": [-506, -311, -134, null], "900 K": [-560, -363, -177, null]}, "seebeck_coefficient_with_scattering_by_density_of_states_microvolt_per_K": {"300 K": [-371, -182, -48, null], "600 K": [-458, -263, -94, null], "900 K": [-509, -312, -130, null]}, "seebeck_coefficient_by_axis_microvolt_per_K": {"a": {"300 K": [-416, -224, -74, null], "600 K": [-506, -310, -133, null], "900 K": [-559, -362, -176, null]}, "c": {"300 K": [-417, -225, -75, null], "600 K": [-508, -312, -135, null], "900 K": [-562, -365, -180, null]}}, "conductivity_over_relaxation_time_1e18_per_ohm_m_s": {"300 K": [0.051, 0.5, 4.8, null], "600 K": [0.049, 0.49, 4.7, null], "900 K": [0.047, 0.47, 4.5, null]}, "conductivity_over_relaxation_time_by_axis_1e18_per_ohm_m_s": {"a": {"300 K": [0.047, 0.47, 4.5, null], "600 K": [0.045, 0.45, 4.3, null], "900 K": [0.043, 0.43, 4.2, null]}, "c": {"300 K": [0.058, 0.57, 5.5, null], "600 K": [0.056, 0.56, 5.4, null], "900 K": [0.054, 0.54, 5.3, null]}}, "fermi_level_above_the_conduction_band_bottom_eV": {"300 K": [-0.06, 0.01, 0.13, null], "600 K": [-0.17, -0.05, 0.12, null], "900 K": [-0.31, -0.13, 0.09, null]}, "conductivity_mass_in_electron_masses": {"300 K": [0.56, 0.56, 0.58, null], "600 K": [0.58, 0.58, 0.6, null], "900 K": [0.6, 0.6, 0.62, null]}, "seebeck_mass_in_electron_masses": {"300 K": [0.55, 0.55, 0.56, null], "600 K": [0.55, 0.55, 0.56, null], "900 K": [0.56, 0.56, 0.56, null]}, "highest_power_factor_over_relaxation_time_1e10_W_per_m_K2_s": {"300 K": 3.1, "600 K": 8.4, "900 K": 15}, "doping_at_that_power_factor_per_cm3": {"300 K": 4e+19, "600 K": 1e+20, "900 K": 2e+20}, "seebeck_coefficient_at_that_power_factor_microvolt_per_K": {"300 K": -130, "600 K": -136, "900 K": -140}, "gap_of_these_bands_eV": 6.44}, "structure": {"cell": {"a": 7.257, "c": 9.651}, "sites": [["Ba", "2b", 0, 0, 0], ["H", "6h", 0.0427, 0.3108, 0.25], ["H", "6h", 0.3991, 0.2004, 0.25], ["Cl", "4f", "1/3", "2/3", 0.0329], ["O", "4f", "1/3", "2/3", 0.6167], ["O", "6h", 0.2541, 0.0831, 0.25], ["O", "12i", 0.1762, 0.718, 0.0833]], "relaxed_in": "r²SCAN", "starting_structure": "a measured one from the Crystallography Open Database"}, "ground_state": {"method": "r²SCAN", "program": "dft", "energy_above_hull_meV_per_atom": 47, "magnetic_order": "none"}, "notes_on_the_results": {"notes": ["The bands have a gap of 6.44 eV, against a gap of 6.44 eV without spin–orbit coupling.", "Within 0.3 eV of their bottom, the conduction bands have minima at Γ (one valley).", "The sums count the calculated bands' states within 1.2 eV of the band edges, with BoltzTraP2's limit on the Fermi function's argument (fd._FD_XMAX) set to 60. For the second set, our script finds the mean squared velocity at each energy in bins of 0.005 meV, on up to eight randomly shifted k-meshes.", "BoltzTraP2 interpolated the bands from 99 k-points that symmetry leaves distinct, and misses further points near the edges by about 1 meV. The crystal's lattice planes lie up to 9.7 Å apart, so each k-point near a band edge was put on a line of 16 across the zone, at right angles to those planes. As a check, the sums were repeated with lines of half as many, and with a Fourier series that is smoother from one line to the next, each time with other random shifts. That changes the given tables of Seebeck coefficients and conductivities by 2% or less, with a coefficient's size taken as at least 86 μV/K and at most 500.", "A null Seebeck coefficient at one doping is where the Fermi level would lie over 0.5 eV beyond the gap, which wasn't calculated."]}, "run_times": {"this_property": ["r²SCAN+SOC single point with band energies, 3 runs (40 atoms, 48 k-points): from 22 s (bands at 3 k-points) to 63 s (bands at 44 k-points) on 16 vCPUs (Intel Xeon), summing to 2.3 min.", "r²SCAN+SOC single point with band energies (40 atoms, 48 k-points, bands at 71 k-points): 4.0 min on 16 vCPUs (Intel Xeon).", "BoltzTraP2, band interpolation and Boltzmann transport, 3 runs (40 atoms, 23 bands): from 26 s to 29 s (both of those: 99 irreducible k-points) on 4 vCPUs (AMD EPYC), summing to 84 s.", "BoltzTraP2, band interpolation and search for valleys (40 atoms, 23 bands, 34 irreducible k-points): 3 s on 4 vCPUs (AMD EPYC).", "Together these used 1.8 vCPU-hours."]}}